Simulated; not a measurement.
{"formula": "KV10S16", "space_group": "P2/c", "property": "plasma frequency and Fermi velocity", "method": {"name": "r²SCAN", "program": "The DFT code and BoltzTraP2 26.3.1", "known_error": "In our tests on 28 metals, its plasma frequencies missed the measured ones by 13% in the median and were mostly too high, most of all in the magnets Fe and FeSn, at 1.7 and 2.6 times the measured."}, "notes": ["The sums over the Fermi surface are at 300 K, without spin–orbit coupling. The plasma frequency is Drude's, unscreened. All electrons are taken to have one mean free path λ, which isn't calculated. Correlations that make electrons heavier are left out.", "These are the figures of the magnetic order that is given, and can change much with that order.", "The remaining notes are on the crystal's structure and ground state.", "A measured crystal that otherwise matches it is reported with a distortion to a lower symmetry, which the calculated one lacks.", "Without a U, r²SCAN can turn an insulating sulfide or selenide with moments into a metal, as r²SCAN did GaV₄S₈ in our tests, though most such metals had no gap in HSE06 either.", "r²SCAN can give a metal moments that are too large, or that the real one lacks, and can choose the wrong order.", "r²SCAN's large moments on V made several metals' volumes over 5% too large in our tests."], "caution": "Some of these results are doubtful; see the notes after them.", "values": {"plasma_frequency_eV": 0.5, "rms_fermi_velocity_1e5_m_per_s": 1.37, "resistivity_times_mean_free_path_1e-16_ohm_m2": 286, "lowest_plasma_frequency_eV": 0.09, "highest_plasma_frequency_eV": 0.72, "resistivity_times_mean_free_path_along_best_axis_1e-16_ohm_m2": 142, "resistivity_times_mean_free_path_along_worst_axis_1e-16_ohm_m2": null}, "structure": {"cell": {"a": 8.574, "b": 6.951, "c": 17.563, "beta": 104.21}, "sites": [["K", "2e", 0, 0.1251, 0.25], ["V", "2f", 0.5, 0.3761, 0.25], ["V", "2f", 0.5, 0.8739, 0.25], ["V", "4g", 0.1469, 0.1251, 0.037], ["V", "4g", 0.147, 0.3751, 0.5379], ["V", "4g", 0.4844, 0.1251, 0.4012], ["V", "4g", 0.4837, 0.3751, 0.9008], ["S", "4g", 0.0105, 0.1249, 0.5879], ["S", "4g", 0.0099, 0.3748, 0.0874], ["S", "4g", 0.3212, 0.1251, 0.8359], ["S", "4g", 0.321, 0.3751, 0.3358], ["S", "4g", 0.3339, 0.125, 0.1757], ["S", "4g", 0.3338, 0.375, 0.6757], ["S", "4g", 0.3422, 0.1253, 0.511], ["S", "4g", 0.3421, 0.3753, 0.011]], "relaxed_in": "r²SCAN", "starting_structure": "a measured one from the Crystallography Open Database"}, "ground_state": {"method": "r²SCAN", "program": "dft", "energy_above_hull_meV_per_atom": 6, "magnetic_order": "antiferromagnetic", "kind_of_order_is_decided_in_this_method": false}, "notes_on_the_results": {"notes": ["The plasma frequency is 0.72 eV along b, 0.48 at 23° from [101] and 0.09 at 16° from [10−1], with a root mean square of 0.50. On their own k-mesh, these sums have 0.097 states per eV and atom at the Fermi level.", "The resistivity times λ is 142 × 10⁻¹⁶ Ω m² along b, 305 at 23° from [101] and 5500 at 16° from [10−1], with a harmonic mean of 286. A product of over 999 isn't given as a value, since it is only rough, and the k-mesh's noise can make it far too low.", "A plasma frequency under 0.2 eV may be mostly the k-mesh's noise.", "A check of the slopes at some points suggests that the interpolation makes the plasma frequency about 5% too low.", "The remaining notes are on the crystal's structure and ground state.", "Its volume ends 8% larger than in the measured structure from which it began, which is beyond the usual error.", "The crystal's relaxation began in space group P2 with 54 atoms in the primitive cell, and ended within 0.03 Å of the higher symmetry of space group P2/c.", "The magnetic order is undecided, since the lowest states are too close to rank with confidence.", "Against the structure on which the magnetic orders were first compared, the lowest one's relaxation strains the crystal by up to 1.7% and shifts atoms by up to 0.07 Å."]}, "run_times": {"this_property": ["r²SCAN single point with band energies, 24 runs (108 atoms, 48 k-points, spin-polarised): from 4.3 min (bands at 18 k-points) to 15 min (bands at 108 k-points) on 16 vCPUs (AMD EPYC), summing to 4.5 h.", "BoltzTraP2, band interpolation and Boltzmann transport, 5 runs (108 atoms): from 3 s (52 bands, 18 irreducible k-points) to 11 s (54 bands, 615 irreducible k-points) on 4 vCPUs (AMD EPYC), summing to 28 s.", "Together these used 73 vCPU-hours."]}}